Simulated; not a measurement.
{"formula": "Sr2MnAlS5", "space_group": "P1", "property": "electric field gradients and quadrupole couplings", "method": {"name": "r²SCAN", "program": "dft", "known_error": "In our tests on 74 crystals, none a known magnet or with a U, 83 quadrupole couplings lay typically 10% from the measured ones, but small ones can be far off, and in four salts with nearly degenerate d orbitals Fe's Mössbauer splittings were mostly 1.6 to 3 times too large."}, "notes": ["The gradients are for atoms at rest. Vzz is the tensor's principal value of largest size. A coupling is the size of eQVzz/h, for the isotope's tabulated quadrupole moment Q (Stone, IAEA, INDC(NDS)-0833, 2021). A site's number counts its element's sites in the structure's order.", "The gradients are those of the magnetic state, whose order, uneven filling of the orbitals or slight distortion can give a site a gradient or an asymmetry that the structure's symmetry forbids. Where it makes a site's atoms differ, the largest is given. An NQR line leaves out the hyperfine field of that order, which would split it.", "The remaining notes are on the crystal's structure and ground state.", "r²SCAN can choose the wrong magnetic order, or give one to a crystal that really has none."], "caution": "Some of these results are doubtful; see the notes after them.", "structure": {"cell": {"a": 7.757, "b": 8.669, "c": 12.789, "alpha": 86.47, "beta": 74.04, "gamma": 77.08}, "sites": [["Sr", "1a", 0, 0, 0], ["Sr", "1a", 0.0532, 0.4961, 0.135], ["Sr", "1a", 0.1859, 0.9649, 0.6352], ["Sr", "1a", 0.3848, 0.4614, 0.4999], ["Sr", "1a", 0.5001, 0.9999, 0.9999], ["Sr", "1a", 0.5531, 0.4966, 0.1352], ["Sr", "1a", 0.6862, 0.9648, 0.6351], ["Sr", "1a", 0.8846, 0.4612, 0.5001], ["Mn", "1a", 0.2762, 0.312, 0.7851], ["Mn", "1a", 0.3168, 0.1492, 0.2851], ["Mn", "1a", 0.7751, 0.312, 0.7868], ["Mn", "1a", 0.816, 0.1492, 0.2867], ["Al", "1a", 0.0778, 0.863, 0.3819], ["Al", "1a", 0.3937, 0.5981, 0.8819], ["Al", "1a", 0.5773, 0.8632, 0.3819], ["Al", "1a", 0.8941, 0.5981, 0.8819], ["S", "1a", 0.0488, 0.7276, 0.5341], ["S", "1a", 0.1019, 0.312, 0.6607], ["S", "1a", 0.1427, 0.1491, 0.1607], ["S", "1a", 0.1882, 0.6154, 0.7791], ["S", "1a", 0.2332, 0.423, 0.3115], ["S", "1a", 0.2973, 0.7334, 0.0341], ["S", "1a", 0.3295, 0.0382, 0.8115], ["S", "1a", 0.3806, 0.8456, 0.2791], ["S", "1a", 0.3962, 0.348, 0.937], ["S", "1a", 0.4546, 0.1133, 0.437], ["S", "1a", 0.5488, 0.7279, 0.5341], ["S", "1a", 0.6022, 0.3115, 0.6599], ["S", "1a", 0.6427, 0.1496, 0.1599], ["S", "1a", 0.6882, 0.6148, 0.7794], ["S", "1a", 0.7333, 0.423, 0.3117], ["S", "1a", 0.7975, 0.7335, 0.0341], ["S", "1a", 0.8294, 0.0381, 0.8117], ["S", "1a", 0.8801, 0.8466, 0.2794], ["S", "1a", 0.8966, 0.3483, 0.9376], ["S", "1a", 0.9556, 0.1129, 0.4375]], "relaxed_in": "r²SCAN", "starting_structure": "a calculated one from the Alexandria database"}, "values": {"sites": {"Sr1": {"Vzz_1e21_V_per_m2": -1.92, "asymmetry": 0.99, "isotope": "87Sr", "quadrupole_coupling_size_MHz": 14.2, "highest_NQR_line_MHz": 2.16}, "Sr2": {"Vzz_1e21_V_per_m2": -5.86, "asymmetry": 0.55, "isotope": "87Sr", "quadrupole_coupling_size_MHz": 43.2, "highest_NQR_line_MHz": 7.03}, "Sr3": {"Vzz_1e21_V_per_m2": -5.84, "asymmetry": 0.54, "isotope": "87Sr", "quadrupole_coupling_size_MHz": 43.1, "highest_NQR_line_MHz": 7.01}, "Sr4": {"Vzz_1e21_V_per_m2": 1.88, "asymmetry": 0.96, "isotope": "87Sr", "quadrupole_coupling_size_MHz": 13.9, "highest_NQR_line_MHz": 2.13}, "Sr5": {"Vzz_1e21_V_per_m2": 1.88, "asymmetry": 0.98, "isotope": "87Sr", "quadrupole_coupling_size_MHz": 13.8, "highest_NQR_line_MHz": 2.11}, "Sr6": {"Vzz_1e21_V_per_m2": -5.89, "asymmetry": 0.55, "isotope": "87Sr", "quadrupole_coupling_size_MHz": 43.5, "highest_NQR_line_MHz": 7.06}, "Sr7": {"Vzz_1e21_V_per_m2": -5.93, "asymmetry": 0.55, "isotope": "87Sr", "quadrupole_coupling_size_MHz": 43.7, "highest_NQR_line_MHz": 7.11}, "Sr8": {"Vzz_1e21_V_per_m2": -1.95, "asymmetry": 0.96, "isotope": "87Sr", "quadrupole_coupling_size_MHz": 14.4, "highest_NQR_line_MHz": 2.2}, "Mn1": {"Vzz_1e21_V_per_m2": 1.51, "asymmetry": 0.82, "isotope": "55Mn", "quadrupole_coupling_size_MHz": 12.0, "highest_NQR_line_MHz": 3.28}, "Mn2": {"Vzz_1e21_V_per_m2": 1.51, "asymmetry": 0.83, "isotope": "55Mn", "quadrupole_coupling_size_MHz": 12.1, "highest_NQR_line_MHz": 3.28}, "Mn3": {"Vzz_1e21_V_per_m2": -1.28, "asymmetry": 0.87, "isotope": "55Mn", "quadrupole_coupling_size_MHz": 10.2, "highest_NQR_line_MHz": 2.75}, "Mn4": {"Vzz_1e21_V_per_m2": -1.27, "asymmetry": 0.86, "isotope": "55Mn", "quadrupole_coupling_size_MHz": 10.1, "highest_NQR_line_MHz": 2.73}, "Al1": {"Vzz_1e21_V_per_m2": -1.57, "asymmetry": 0.22, "Vzz_axis": "at 15° to its shortest bond (to S)", "isotope": "27Al", "quadrupole_coupling_size_MHz": 5.57, "highest_NQR_line_MHz": 1.65}, "Al2": {"Vzz_1e21_V_per_m2": -1.58, "asymmetry": 0.19, "Vzz_axis": "at 15° to its shortest bond (to S)", "isotope": "27Al", "quadrupole_coupling_size_MHz": 5.61, "highest_NQR_line_MHz": 1.67}, "Al3": {"Vzz_1e21_V_per_m2": -1.58, "asymmetry": 0.2, "Vzz_axis": "at 15° to its shortest bond (to S)", "isotope": "27Al", "quadrupole_coupling_size_MHz": 5.6, "highest_NQR_line_MHz": 1.67}, "Al4": {"Vzz_1e21_V_per_m2": -1.57, "asymmetry": 0.21, "Vzz_axis": "at 15° to its shortest bond (to S)", "isotope": "27Al", "quadrupole_coupling_size_MHz": 5.57, "highest_NQR_line_MHz": 1.66}, "S1": {"Vzz_1e21_V_per_m2": 4.87, "asymmetry": 0.37, "isotope": "33S", "quadrupole_coupling_size_MHz": 8.18, "highest_NQR_line_MHz": 4.18}, "S2": {"Vzz_1e21_V_per_m2": 7.82, "asymmetry": 0.85, "isotope": "33S", "quadrupole_coupling_size_MHz": 13.1, "highest_NQR_line_MHz": 7.31}, "S3": {"Vzz_1e21_V_per_m2": 7.81, "asymmetry": 0.85, "isotope": "33S", "quadrupole_coupling_size_MHz": 13.1, "highest_NQR_line_MHz": 7.3}, "S4": {"Vzz_1e21_V_per_m2": -5.58, "asymmetry": 0.78, "isotope": "33S", "quadrupole_coupling_size_MHz": 9.37, "highest_NQR_line_MHz": 5.14}, "S5": {"Vzz_1e21_V_per_m2": 9.44, "asymmetry": 0.38, "isotope": "33S", "quadrupole_coupling_size_MHz": 15.8, "highest_NQR_line_MHz": 8.11}, "S6": {"Vzz_1e21_V_per_m2": 4.85, "asymmetry": 0.37, "isotope": "33S", "quadrupole_coupling_size_MHz": 8.14, "highest_NQR_line_MHz": 4.16}, "S7": {"Vzz_1e21_V_per_m2": 9.44, "asymmetry": 0.38, "isotope": "33S", "quadrupole_coupling_size_MHz": 15.8, "highest_NQR_line_MHz": 8.11}, "S8": {"Vzz_1e21_V_per_m2": -5.58, "asymmetry": 0.78, "isotope": "33S", "quadrupole_coupling_size_MHz": 9.37, "highest_NQR_line_MHz": 5.14}, "S9": {"Vzz_1e21_V_per_m2": 4.96, "asymmetry": 0.96, "isotope": "33S", "quadrupole_coupling_size_MHz": 8.32, "highest_NQR_line_MHz": 4.76}, "S10": {"Vzz_1e21_V_per_m2": 4.98, "asymmetry": 0.96, "isotope": "33S", "quadrupole_coupling_size_MHz": 8.36, "highest_NQR_line_MHz": 4.78}, "S11": {"Vzz_1e21_V_per_m2": 4.84, "asymmetry": 0.37, "isotope": "33S", "quadrupole_coupling_size_MHz": 8.13, "highest_NQR_line_MHz": 4.16}, "S12": {"Vzz_1e21_V_per_m2": 8.75, "asymmetry": 0.64, "isotope": "33S", "quadrupole_coupling_size_MHz": 14.7, "highest_NQR_line_MHz": 7.83}, "S13": {"Vzz_1e21_V_per_m2": 8.74, "asymmetry": 0.64, "isotope": "33S", "quadrupole_coupling_size_MHz": 14.7, "highest_NQR_line_MHz": 7.83}, "S14": {"Vzz_1e21_V_per_m2": -5.64, "asymmetry": 0.75, "isotope": "33S", "quadrupole_coupling_size_MHz": 9.47, "highest_NQR_line_MHz": 5.16}, "S15": {"Vzz_1e21_V_per_m2": 9.38, "asymmetry": 0.38, "isotope": "33S", "quadrupole_coupling_size_MHz": 15.7, "highest_NQR_line_MHz": 8.05}, "S16": {"Vzz_1e21_V_per_m2": 4.87, "asymmetry": 0.37, "isotope": "33S", "quadrupole_coupling_size_MHz": 8.17, "highest_NQR_line_MHz": 4.17}, "S17": {"Vzz_1e21_V_per_m2": 9.4, "asymmetry": 0.37, "isotope": "33S", "quadrupole_coupling_size_MHz": 15.8, "highest_NQR_line_MHz": 8.07}, "S18": {"Vzz_1e21_V_per_m2": -5.65, "asymmetry": 0.75, "isotope": "33S", "quadrupole_coupling_size_MHz": 9.47, "highest_NQR_line_MHz": 5.16}, "S19": {"Vzz_1e21_V_per_m2": 4.82, "asymmetry": 0.98, "isotope": "33S", "quadrupole_coupling_size_MHz": 8.09, "highest_NQR_line_MHz": 4.64}, "S20": {"Vzz_1e21_V_per_m2": 4.81, "asymmetry": 0.98, "isotope": "33S", "quadrupole_coupling_size_MHz": 8.08, "highest_NQR_line_MHz": 4.64}}}, "ground_state": {"method": "r²SCAN", "program": "dft", "energy_above_hull_meV_per_atom": 52, "magnetic_order": "antiferromagnetic"}, "notes_on_the_results": {"notes": ["By Löwdin's projections, Al2's p orbital along the axis of Vzz holds 0.57 electrons, and the two across it 0.54 each on average; Al3's p orbital along the axis of Vzz holds 0.57 electrons, and the two across it 0.54 each on average; Al4's p orbital along the axis of Vzz holds 0.57 electrons, and the two across it 0.54 each on average. These counts move charge from anions to cations, so they compare only between sites with like neighbours, and to about 0.03 electron. In our tests an imbalance of under 0.2 electron followed the gradient poorly.", "Where the asymmetry is near 1, Vzz's sign and axis say little.", "The remaining notes are on the crystal's structure and ground state.", "The crystal's structure is within 0.1 Å of space group Cc.", "The crystal's relaxation began in space group Cmc2_1 with 18 atoms in the primitive cell, and didn't keep that symmetry.", "Against the structure on which the magnetic orders were first compared, the lowest one's relaxation strains the crystal by up to 1.9% and shifts atoms by up to 0.30 Å.", "Without a U, the gap in r²SCAN of a compound with moments on an open d shell can be several times too narrow."]}, "run_times": {"this_property": ["r²SCAN single point with electric field gradients (72 atoms, 80 k-points, spin-polarised): 16 min on 32 vCPUs (AMD EPYC).", "r²SCAN single point (72 atoms, 80 k-points, spin-polarised): 28 min on 32 vCPUs (AMD EPYC).", "Together these used 23 vCPU-hours."]}}